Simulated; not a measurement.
{"formula": "CsLiZnCl4", "space_group": "P2_1/m", "property": "Bader charges", "method": {"name": "r²SCAN+rVV10, with Bader's analysis of the density", "program": "our DFT code", "known_error": "In our tests on over 100 crystals, our DFT code's and VASP's mean charges of an element differed by 0.01 e in the median, and by about 0.3 e at most, in perchlorates, where our DFT code's match a calculation with all the electrons."}, "notes": ["A Bader charge is not an oxidation state: in a salt it's usually smaller, and in an alloy it also counts how the atoms share the space.", "Our own script averages the atoms' charges, and gives any maximum of the density on a bond between two like atoms of a non-metal or metalloid to those atoms.", "The remaining notes are on the crystal's structure and ground state.", "The gap of a halide in r²SCAN+rVV10 is typically 25 to 35% too narrow, by our tests."], "values": {"mean_charges_e": {"Cs": 0.88, "Li": 0.91, "Zn": 1.15, "Cl": -0.74}, "mean_basin_volumes_Å3": {"Cs": 37.3, "Li": 3.8, "Zn": 12.2, "Cl": 32.6}}, "structure": {"cell": {"a": 5.893, "b": 7.028, "c": 9.221, "beta": 105.73}, "sites": [["Cs", "2e", 0.2418, 0.25, 0.3947], ["Li", "2e", 0.6241, 0.25, 1.0053], ["Zn", "2e", 0.1247, 0.25, 0.8033], ["Cl", "2e", 0.0254, 0.25, 0.0194], ["Cl", "2e", 0.8254, 0.25, 0.5944], ["Cl", "4f", 0.3807, 0.0041, 0.8014]], "relaxed_in": "r²SCAN+rVV10", "starting_structure": "a calculated one from the Alexandria database"}, "ground_state": {"method": "r²SCAN+rVV10", "program": "our DFT code", "energy_above_hull_meV_per_atom": 29, "magnetic_order": "none"}, "run_times": {"this_property": ["Our DFT code, r²SCAN+rVV10 single point with Bader charges (14 atoms, 112 k-points): 10 s on 16 vCPUs (Intel Xeon)."]}}